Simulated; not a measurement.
{"formula": "Y2CuGa3", "space_group": "P3m1", "property": "electric field gradients and quadrupole couplings", "method": {"name": "r²SCAN", "program": "dft", "known_error": "In our tests on 74 crystals, 83 quadrupole couplings of various elements lay typically 10% from the measured ones, and within 25% four times in five, though small ones can be far off."}, "notes": ["The gradients are for atoms at rest. Vzz is the tensor's principal value of largest size. A coupling is the size of eQVzz/h, for the isotope's tabulated quadrupole moment Q (Stone, IAEA, INDC(NDS)-0833, 2021). A site's number counts its element's sites in the structure's order."], "structure": {"cell": {"a": 4.333, "c": 7.286}, "sites": [["Y", "1a", 0, 0, 0], ["Y", "1a", 0, 0, 0.4692], ["Cu", "1b", "1/3", "2/3", 0.2003], ["Ga", "1b", "1/3", "2/3", 0.7789], ["Ga", "1c", "2/3", "1/3", 0.2518], ["Ga", "1c", "2/3", "1/3", 0.6888]], "relaxed_in": "r²SCAN", "starting_structure": "a calculated one from the Materials Project"}, "values": {"sites": {"Y1": {"Vzz_1e21_V_per_m2": -0.93, "asymmetry": 0.0}, "Y2": {"Vzz_1e21_V_per_m2": -1.92, "asymmetry": 0.0}, "Cu": {"Vzz_1e21_V_per_m2": 4.58, "asymmetry": 0.0, "Vzz_axis": "along c", "isotope": "63Cu", "quadrupole_coupling_size_MHz": 24.3, "highest_NQR_line_MHz": 12.2}, "Ga1": {"Vzz_1e21_V_per_m2": 0.05, "asymmetry": 0.0, "isotope": "69Ga", "quadrupole_coupling_size_MHz": 0.222, "highest_NQR_line_MHz": 0.111}, "Ga2": {"Vzz_1e21_V_per_m2": 12.9, "asymmetry": 0.0, "isotope": "69Ga", "quadrupole_coupling_size_MHz": 53.2, "highest_NQR_line_MHz": 26.6}, "Ga3": {"Vzz_1e21_V_per_m2": 2.72, "asymmetry": 0.0, "isotope": "69Ga", "quadrupole_coupling_size_MHz": 11.2, "highest_NQR_line_MHz": 5.62}}}, "ground_state": {"method": "r²SCAN", "program": "dft", "energy_above_hull_meV_per_atom": 1, "magnetic_order": "none"}, "notes_on_the_results": {"notes": ["By Löwdin's projections, Cu's d orbitals hold 9.67 electrons, and dxy + dx²−y² − (dxz + dyz)/2 − dz² is −0.04, with z along the axis of Vzz. These counts move charge from anions to cations, so they compare only between sites with like neighbours, and to about 0.03 electron. A positive imbalance makes Vzz more positive, but uneven p orbitals, which aren't counted, often outweigh it.", "At Y1, Y2, Ga1, Ga2 and Ga3, a coarser mesh of k-points may change the gradient by up to a quarter, or by 0.04 × 10²¹ V/m² where it is small."]}, "run_times": {"this_property": ["r²SCAN single point with electric field gradients (6 atoms, 3,600 k-points): 24 s on 16 vCPUs (AMD EPYC).", "r²SCAN single point with electric field gradients (6 atoms, 1,944 k-points): 49 s on 4 vCPUs (AMD EPYC).", "r²SCAN single point (6 atoms, 972 k-points): 31 s on 4 vCPUs (AMD EPYC).", "Together these used 12 vCPU-minutes."]}}